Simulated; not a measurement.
{"material": "amorphous Mo₇₂Ti₁₆Nb₁₂", "nominal_atomic_percent": {"Mo": 72.0, "Nb": 12.0, "Ti": 16.0}, "how_its_cells_were_made": "The learned potential PET-MAD-S 1.6 cooled 6 melts of about 100 atoms (starting temperature 2100 to 2500 K) at 17 to 180 K/ps, with its pressure corrected to DFT's, to 45% of their starting temperature, and then to 300 K in a few ps. VASP, in r²SCAN at one k-point, without spin, then relaxed each glass's atoms and volume at 0 K. So fast a quench leaves more disorder than a real glass has, and the composition may really crystallise or unmix.", "cells": 6, "density": {"method": "The volume that VASP's r²SCAN gave after the learned potential's quench.", "known_error": "Against 31 measured amorphous metals it was 3% high on average, and its root-mean-square error in a change was 9%.", "g_per_cm3": 8.85}, "resistivity": {"method": "Calculated by the Kubo–Greenwood formula, in r²SCAN without spin, by our plane-wave PAW DFT code, at 500 eV on a shifted 3×3×3 mesh. The formula's delta function is broadened to a half-width of 0.1 eV at 1/e of its height. The cells' conductivities are averaged over the axes and then over the cells. The structure is VASP's relaxed one, with no thermal motion, so the temperature enters only by the Fermi function. Spin–orbit coupling, localisation beyond the cell, and a real sample's impurities, voids and surfaces are left out.", "known_error": "It narrowly missed our bar on 93 measured amorphous metals with under 40% of Mn, Fe and Co. It was about 10% low on average, and the root-mean-square error of the logarithm was 26% (32% among films), against 53% for one constant. By a split made afterwards, the 71 that are based on transition metals give 21% against 28%, with 83% of clearly different pairs in the right order, where our bar is 85%. All ten that measure over 300 µΩ cm came out at 0.4 to 0.7 of that. Only one of the 93 held nitrogen, and none was a boride or phosphide of an early transition metal.", "numerical_tests": "In tests on other cells, a 4×4×4 mesh moved seven resistivities by −2 to +7%. In PBEsol, 200 atoms moved three glasses' by about 1%, and raised a better conductor's by 19%. Our own sum on VASP's matrix elements agreed within 3% in three cells, in r²SCAN and PBEsol.", "cautions": ["Some of these results are doubtful; see the notes after them."], "at_300_k_microohm_cm": 111.0, "its_standard_error_over_the_cells": 3.0, "by_cell_microohm_cm": {"1": 113.0, "2": 113.0, "3": 113.0, "4": 100.0, "5": 108.0, "6": 119.0}, "at_other_broadenings_microohm_cm": {"0.05 eV": 111.0, "0.2 eV": 108.0, "0.4 eV": 105.0}, "notes_on_the_results": {"cautions": ["In cell 4, Bragg reflections are stronger than in most of our glasses, and such partial order can lower the resistivity.", "In cells 1, 2, 5 and 6, the program found no broadening at which the conductivity is level at 300 K.", "Among the checked alloys that were calculated at 100 to 200 µΩ cm, one constant did as well as this method (22%), so a small difference from another such alloy may not be real."]}}, "thermal_conductivity": {"method": "The electrons' part is from the same Kubo–Greenwood sums, in r²SCAN without spin, by our plane-wave PAW DFT code. The vibrations' part is by the harmonic theory of Allen and Feldman, in r²SCAN without spin, by our plane-wave PAW DFT code. That relaxed the atoms of cells 1 and 2 again, and found the force constants by perturbation theory, at 500 eV and Γ with the levels smeared by 0.2 eV. They were interpolated to 4×4×4 wavevectors, and the theory's delta function was given a standard deviation of 0.54 meV. The structure is frozen at every temperature. Anharmonicity and the long free paths of sound waves are left out.", "known_error": "It failed our check on 17 totals from laboratories, with a root-mean-square error of the logarithm of 44%, against 42% for a guess from one resistivity for all. Without one paper's three Fe–Sn films, whose values are indirect, those are 27 and 39%. By a split made afterwards, the seven non-magnetic ones, all bulk glasses of Zr or Pd, give 9 and 15%, but are too few to judge by. The electrons' part has the resistivity's error. In five non-magnetic glasses the vibrations' part was 0.4 to 0.8 of what the measured total leaves after the Wiedemann–Franz law. Only room temperature was compared.", "total_at_300_k_w_per_m_k": 7.42, "electrons_part_at_300_k_w_per_m_k": 6.64, "their_lorenz_number_v2_per_k2": 2.45e-08, "vibrations_part_at_300_k_w_per_m_k": 0.78, "total_by_temperature_w_per_m_k": {"100 K": 2.8, "150 K": 4.0, "200 K": 5.15, "250 K": 6.29, "300 K": 7.42, "400 K": 9.72, "500 K": 12.1, "600 K": 14.4}}, "thermopower": {"method": "The same Kubo–Greenwood sums, in r²SCAN without spin, by our plane-wave PAW DFT code.", "known_error": "It isn't converged in the mesh or the broadening, and halving or doubling that flipped its sign in about a third of 270 alloys. In three papers' nine glasses, eight of them based on Ca or Ga, its sign was right, and its root-mean-square error was 4 µV/K, against 6 for guessing zero. It didn't follow their changes with composition.", "at_300_k_microvolt_per_k": 2.4, "its_standard_error_over_the_cells": 0.6, "at_other_broadenings_microvolt_per_k": {"0.05 eV": 5.2, "0.2 eV": 1.3}}, "density_of_states": {"method": "Our sums over the same levels, in r²SCAN without spin, by our plane-wave PAW DFT code, each broadened by exp(−x²/s²) with s = 0.15 eV, and counting both spins.", "known_error": "It wasn't checked against measurements. A measured Sommerfeld coefficient is larger than the bare one, by the electrons' coupling to vibrations and spins.", "at_the_fermi_level_per_ev_and_atom": 0.9, "bare_sommerfeld_coefficient_mj_per_k2_and_mole_of_atoms": 2.1, "by_depth_below_the_fermi_level_per_ev_and_atom": {"0.5 eV": 1.03, "1 eV": 1.13, "1.5 eV": 1.23, "2 eV": 1.32, "2.5 eV": 1.3, "3 eV": 1.11, "3.5 eV": 1.0, "4 eV": 1.23, "4.5 eV": 0.95, "5 eV": 0.2, "5.5 eV": 0.12, "6 eV": 0.06, "6.5 eV": 0.06, "7 eV": 0.01, "7.5 eV": 0.0, "8 eV": 0.0}}, "thermodynamics": {"method": "Our harmonic sums over the modes of cells 1 and 2, in r²SCAN without spin, by our plane-wave PAW DFT code, at constant volume and with no part for electrons or spins.", "known_error": "They weren't checked against measurements. They leave out anharmonicity, expansion, the glass transition and the configurational entropy.", "heat_capacity_j_per_g_k": {"100 K": 0.181, "150 K": 0.228, "200 K": 0.25, "250 K": 0.261, "300 K": 0.268, "400 K": 0.275, "500 K": 0.278, "600 K": 0.28}, "vibrational_entropy_at_300_k_j_per_k_and_mole_of_atoms": 33.9, "zero_point_energy_mev_per_atom": 30.6}, "notes_on_the_results": {"remarks": ["4 of the 6 melts showed Bragg peaks at first, and ended amorphous only when cooled again, faster."]}, "run_times": ["r²SCAN ground state and Kubo–Greenwood sums in our DFT code, 6 runs (100 atoms): 331 to 383 s each on 16 vCPUs (AMD EPYC).", "r²SCAN relaxation, perturbation theory and Allen–Feldman sums in our DFT code, 2 runs (100 atoms): 872 to 929 s each on 16 vCPUs (AMD EPYC)."]}